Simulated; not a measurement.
{"formula": "La2CoPt3Si4", "space_group": "P-4m2", "property": "magnetic ground state among collinear orders", "method": {"name": "r²SCAN", "program": "dft", "known_error": "On metals of V to Ni other than oxides and halides in our tests, it told rightly whether a magnet has a net moment or is an antiferromagnet in 82 of 96, made strong magnets' net moments 14% too large on average, and gave moments to 13 of 22 that have no magnetic order. Its competing phases and elements may have used any of our builds. Put on one zero, their energies agreed within 0.13 meV per atom in nine of ten, but about one magnetic run in fifty ended in another state."}, "notes": ["The moments are spins alone, and a site's is that within a sphere whose radius is about 0.4 of its atom's shortest bond.", "The values with spin–orbit coupling rest on a further run, with no atom moved and the spins started along c. All the others leave it out.", "Plain r²SCAN's moments in the antiferromagnetic metals that we tested were about right where the measured ones are large, but 1 to 2 μB too high where those are about 2 μB or less. Plain r²SCAN also gives moments, small or large, to many metals that have no magnetic order."], "caution": "Some of these results are doubtful; see the notes after them.", "values": {"magnetic_order": "antiferromagnetic", "kind_of_order_is_decided_in_this_method": true, "net_moment_μB_per_formula_unit": 0.0, "site_moments_μB": {"Co": [1.44, -1.44]}, "with_spin_orbit": {"sizes_of_spin_moments_μB": {"Co": 1.43}}, "without_it_on_the_same_k_points": {"sizes_of_spin_moments_μB": {"Co": 1.44}}, "list_of_orders": [{"order": "the ground state's order (spins opposed in all of the Co–Co pairs at 4.25 Å and none at 9.90 Å)", "energy_meV_per_magnetic_atom": -27}, {"order": "spins opposed in all of the Co–Co pairs at 4.25 Å and all at 9.90 Å", "energy_meV_per_magnetic_atom": -20}, {"order": "spins opposed in all of the Co–Co pairs at 4.25 Å and half at 9.90 Å", "energy_meV_per_magnetic_atom": -16.6}, {"order": "parallel spins", "energy_meV_per_magnetic_atom": 0}]}, "structure": {"cell": {"a": 4.243, "c": 9.922}, "sites": [["La", "2g", 0, 0.5, 0.2509], ["Co", "1a", 0, 0, 0], ["Pt", "1b", 0.5, 0.5, 0], ["Pt", "2g", 0, 0.5, 0.6225], ["Si", "1c", 0.5, 0.5, 0.5], ["Si", "1d", 0, 0, 0.5], ["Si", "2g", 0, 0.5, 0.8769]], "relaxed_in": "r²SCAN", "starting_structure": "a calculated one from the Alexandria database"}, "ground_state": {"method": "r²SCAN", "program": "dft", "energy_above_hull_meV_per_atom": 0}, "notes_on_the_results": {"notes": ["By their coarse meshes of k-points, the list's energies can be several meV off.", "Spins are opposed in all of the Co–Co pairs at 4.24 Å and in none at 6.00 Å. The spins form alternating (110) layers, 3.0 Å apart.", "This is the lowest state found from eight collinear starts. The list's distances and energies, per Co, are from rougher runs with fewer k-points, on the structure relaxed from parallel spins. With the two compared states relaxed and with the full k-points, this state lies 18.5 meV per Co below parallel spins. The list leaves out further states, from +8.1 up."]}}